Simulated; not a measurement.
{"formula": "BaHo2CuO5", "space_group": "Pnma", "property": "a calculation that gave no result", "of": "the electronic and static permittivities, Born charges and optical vibrations at Γ", "method": {"name": "the dielectric response, starting from the crystal as relaxed in B3LYP", "program": "our DFT code", "in_general": "Perturbation theory gives the electronic permittivity and, except in most magnets, the Born charges. Where it can't take the ground state's functional, another stands in. Harmonic vibrations give the ions' part. Against measurements, r²SCAN's electronic permittivity was typically 5% off (HSE06's 2%), at worst 31% high or 66% low, and the top frequency 3%. Across 120 crystals, r²SCAN's static permittivity was typically 4% off below 20, and 21% above. Our DFT code gives the electrons' response and force constants. A repeat uses VASP. Our own scripts take slopes where runs give only forces or Berry phases, impose symmetry and sum rules, find the modes, and apply Gonze and Lee's formulas.", "caveats": ["Our PAW files hold the 4f electrons of Ho in the core, as those of a trivalent ion, so its 4f moments and levels are left out unless a method treats that shell by name."]}, "notes": ["Its times may leave out other runs that it had begun."], "structure": {"cell": {"a": 12.214, "b": 5.687, "c": 7.238}, "sites": [["Ba", "4c", 0.0955, 0.25, 0.0685], ["Ho", "4c", 0.2133, 0.25, 0.6132], ["Ho", "4c", 0.4268, 0.25, 0.8954], ["Cu", "4c", 0.3393, 0.25, 0.2815], ["O", "4c", 0.4011, 0.25, 0.5845], ["O", "8d", 0.0695, 0.5061, 0.6591], ["O", "8d", 0.2286, 0.0043, 0.3547]], "relaxed_in": "B3LYP", "starting_structure": "a measured one from the Crystallography Open Database"}, "notes_on_the_results": {"notes": ["It was stopped before it finished."]}, "run_times": {"this_calculation": ["Our DFT code, B3LYP DFPT Γ-point phonons with their ground state, unfinished (72 atoms, 4 k-points, spin-polarised): 15 h on 32 vCPUs (AMD EPYC).", "Our DFT code, B3LYP single point, unfinished (72 atoms, 6 k-points, spin-polarised): 20 h on 16 vCPUs (AMD EPYC).", "Together these used 800 vCPU-hours."]}}